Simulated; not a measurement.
{"material": "amorphous SiO₂/largely crystalline HfO₂ with an oxide layer of 75% Tl and 25% Sc", "family": "dipole layers between amorphous silica and largely crystalline hafnia", "design": {"dopant": "Sc", "codopant": "Tl", "share": 75}, "added_cations_1e14_per_cm2": {"Sc": 1.81, "Tl": 5.44}, "method": "Learned potentials made this structure. NEP89 quenched the two films, and PET-MAD relaxed them, and then, with every mass set to 25 u, melted the middle of the stack at 5000 K, held it at 3200 K for 4.5 ps, cooled it to 1400 K in 9 ps and then to 100 K, and relaxed it. r²SCAN at 500 eV (PAW, Γ point, dipole correction) then relaxed it for up to 12 steps, towards 0.12 eV/Å. Atoms tagged 0 stayed where the potentials put them, and those tagged 2 moved as one body. The undoped stacks' and crystalline oxides' values were calculated beforehand in the DFT code, with the same PAW files. A threshold shift is the vacuum step of a blank, which is the same stack with a layer of HfO₂, less this stack's.", "check_against_measurements": "This method missed its check: for six elements, differences between mean shifts were 0.32 V off, where 0.25 was allowed and predicting no change gives 0.44. That supports a large change's direction, and not its size. The other quantities are unchecked. Measured with Sc alone, in other stacks: −0.05 V for a whole film of its oxide, with fixed charge taken out (Adachi et al., ECS Transactions 11(4), 157, 2007). No measured shift was compared for Tl.", "limits": "There is no silicon channel, gate metal or fixed charge, and the layer was put at the interface by hand. The potentials have no explicit long-range electrostatics. PET-MAD's energies favour large dipoles more than r²SCAN's do, so it probably exaggerates differences between layers. The slab's free faces can set its gap. The melt's height is fixed by an assumed volume for each oxide, which the added thickness mostly repeats.", "note": "This is one small glass. Its step scatters from glass to glass by 0.6 to 1.2 V, depending on the layer, so only the mean of many is a prediction. A state's shares are as the DFT code divides it among the atoms, and another division would give other shares.", "zero_of_the_shifts": "The blank only adds HfO₂ to HfO₂, which should shift nothing, yet its vacuum step lies 0.26 ± 0.05 V from that of the stack with no layer, for an unknown cause. So the zero of these shifts is unsure by about that much, and those from the blank were mostly more negative than the measured ones.", "threshold_shift_of_all_cells_V": {"mean": -1.043, "standard_error": 0.072, "cells": 125, "mean_from_the_stack_with_no_layer": -0.776}, "r2SCAN": {"vacuum_step_hafnia_less_silica_eV": 0.877, "slab_gap_eV": 2.775, "highest_filled_state_shares": {"O": 0.71, "Si": 0.0, "Hf": 0.05, "Tl": 0.22, "Sc": 0.01}, "lowest_empty_state_shares": {"O": 0.38, "Si": 0.04, "Hf": 0.0, "Tl": 0.58, "Sc": 0.0}, "threshold_shift_V": -2.667, "largest_force_left_eV_per_angstrom": 0.166, "dopants": {"Sc": {"effective_coordination_number": 4.71, "oxygen_bond_angstrom": 2.072, "share_of_its_oxygens_on_Si": 0.22, "share_of_its_oxygens_on_Hf": 0.89}, "Tl": {"effective_coordination_number": 2.89, "oxygen_bond_angstrom": 2.577, "share_of_its_oxygens_on_Si": 0.53, "share_of_its_oxygens_on_Hf": 0.53}}, "Si_O_Si_bridges": 44, "oxygens_on_one_Si": 8, "O_O_bonds": 0}, "structure_from_the_learned_potentials": {"cell_angstrom": [10.5, 10.5, 29.0], "elements": "O O Si O Si O Si O O O O Si O Si O O Si O O O O O O Si O O O O Si O O O Si Si Si O O Si O O Si O Si O O Si Si O O Si O Si Si O Si Si O O O O O O O O O O O Si O O Si Si Hf O O Hf O Hf Hf O O O O O O Hf O Hf O O O O O Hf Hf O Hf Hf O O Hf Hf O O Hf Hf Hf O O Hf O Hf O O O O O O Hf Hf O O O Hf O Hf O O O O O O O O O O O O Hf O O O Hf Hf Tl O Sc O Tl O Tl Tl Tl O Tl Sc O O", "tags": "11100011000100101010111111001111011110100100110001010000101110011011010122222211221222221121222212211121121121211122221212121121112111112112112111111111111111", "positions_angstrom": [[6.966, 3.524, 10.649], [3.757, 7.142, 9.195], [0.475, 9.549, 12.287], [10.055, 2.446, 9.03], [4.059, 4.326, 6.08], [10.076, 6.903, 7.872], [4.284, 8.4, 10.179], [7.84, 9.245, 12.031], [9.13, 8.247, 5.994], [6.52, 6.773, 7.835], [8.006, 0.011, 5.926], [2.184, 1.457, 11.753], [5.602, 4.932, 6.014], [1.937, 6.441, 5.772], [2.497, 4.958, 9.906], [5.473, 0.71, 6.663], [4.062, 8.332, 13.381], [7.048, 4.171, 8.067], [1.158, 8.446, 13.203], [9.766, 10.467, 7.778], [8.831, 0.243, 10.144], [4.195, 9.915, 9.492], [5.284, 2.157, 9.097], [4.072, 1.075, 9.367], [5.067, 4.861, 9.553], [1.181, 7.163, 9.798], [3.003, 5.303, 5.234], [2.064, 6.485, 7.398], [8.487, 9.609, 13.531], [8.918, 8.312, 14.393], [9.236, 2.926, 11.757], [3.786, 8.355, 11.711], [3.913, 1.186, 6.507], [8.725, 9.184, 10.683], [10.307, 3.139, 10.646], [3.611, 9.789, 13.96], [1.511, 0.012, 11.526], [9.46, 9.825, 6.288], [10.494, 4.75, 10.273], [7.665, 1.368, 8.12], [1.809, 9.397, 6.03], [8.254, 8.043, 9.622], [6.841, 5.403, 7.012], [6.835, 9.361, 8.039], [9.885, 10.419, 13.139], [1.251, 5.742, 10.601], [6.793, 7.977, 8.894], [0.389, 10.054, 5.504], [3.007, 0.001, 5.797], [2.962, 0.657, 14.626], [3.948, 2.685, 5.788], [3.71, 5.477, 8.981], [1.074, 7.456, 8.233], [0.328, 6.162, 5.467], [9.141, 1.09, 8.794], [9.542, 6.713, 6.345], [1.265, 2.618, 11.117], [3.537, 4.511, 7.561], [4.104, 1.544, 15.377], [7.352, 10.283, 14.396], [1.128, 8.338, 16.211], [3.166, 1.264, 7.952], [1.465, 8.93, 7.593], [1.42, 6.007, 12.164], [5.85, 8.036, 10.171], [2.218, 7.992, 5.268], [10.204, 8.745, 11.114], [6.115, 3.604, 9.345], [8.254, 5.712, 6.232], [3.496, 1.528, 10.797], [6.946, 0.243, 7.169], [1.482, 6.902, 13.557], [9.831, 8.804, 23.328], [2.827, 2.307, 21.76], [8.076, 4.711, 23.755], [8.079, 0.897, 22.24], [9.825, 2.309, 21.757], [4.578, 0.897, 22.243], [4.336, 6.477, 16.949], [8.073, 1.433, 19.792], [2.827, 7.555, 21.743], [1.079, 9.949, 23.76], [4.578, 4.665, 16.094], [8.082, 9.953, 23.761], [9.829, 5.028, 21.94], [6.329, 8.806, 23.332], [6.327, 10.282, 21.951], [1.08, 6.142, 22.223], [6.837, 9.699, 17.015], [9.972, 3.562, 18.138], [4.575, 9.952, 23.766], [5.82, 1.553, 17.71], [9.834, 7.555, 21.74], [2.829, 3.56, 23.341], [6.328, 3.564, 23.336], [8.076, 2.267, 23.712], [2.794, 2.252, 19.585], [9.827, 3.561, 23.339], [9.83, 10.282, 21.944], [2.362, 3.437, 17.641], [4.836, 10.009, 17.635], [4.184, 2.79, 16.965], [4.58, 2.265, 23.716], [4.498, 6.751, 20.186], [10.074, 2.145, 19.504], [1.079, 0.896, 22.239], [1.174, 9.738, 17.502], [0.911, 8.748, 19.405], [1.078, 7.506, 23.699], [9.731, 7.562, 19.415], [1.079, 4.705, 23.756], [1.053, 4.829, 18.463], [1.206, 3.546, 19.983], [4.565, 1.15, 20.203], [6.329, 5.028, 21.935], [8.081, 7.513, 23.694], [6.324, 2.308, 21.756], [2.83, 5.025, 21.942], [2.659, 7.599, 19.615], [8.079, 6.146, 22.221], [1.038, 6.273, 20.067], [4.58, 4.709, 23.757], [8.096, 6.328, 20.07], [2.828, 8.804, 23.331], [1.204, 1.029, 20.085], [6.39, 7.55, 19.676], [1.074, 2.262, 23.713], [4.601, 3.464, 19.026], [8.127, 8.836, 19.662], [2.496, 1.606, 13.326], [6.331, 7.558, 21.742], [5.89, 6.446, 18.061], [9.596, 8.776, 17.571], [3.275, 1.074, 17.957], [3.058, 8.982, 18.173], [10.122, 0.776, 17.95], [4.582, 7.512, 23.694], [3.094, 7.055, 13.93], [6.058, 2.221, 19.574], [2.828, 10.28, 21.947], [10.154, 6.243, 17.802], [5.476, 9.277, 19.282], [4.579, 6.144, 22.222], [9.873, 7.338, 15.986], [8.169, 5.18, 11.939], [7.869, 6.823, 16.103], [8.286, 10.192, 18.231], [1.746, 0.405, 15.666], [10.371, 2.188, 15.683], [5.535, 7.836, 13.761], [6.985, 1.74, 12.327], [5.042, 5.161, 13.575], [1.039, 3.275, 7.21], [0.522, 6.235, 14.636], [7.617, 4.804, 17.368], [6.793, 8.457, 15.413], [2.695, 6.217, 18.063], [4.806, 8.32, 16.31]]}, "structure_after_r2SCAN": {"cell_angstrom": [10.5, 10.5, 29.0], "elements": "O O Si O Si O Si O O O O Si O Si O O Si O O O O O O Si O O O O Si O O O Si Si Si O O Si O O Si O Si O O Si Si O O Si O Si Si O Si Si O O O O O O O O O O O Si O O Si Si Hf O O Hf O Hf Hf O O O O O O Hf O Hf O O O O O Hf Hf O Hf Hf O O Hf Hf O O Hf Hf Hf O O Hf O Hf O O O O O O Hf Hf O O O Hf O Hf O O O O O O O O O O O O Hf O O O Hf Hf Tl O Sc O Tl O Tl Tl Tl O Tl Sc O O", "tags": "11100011000100101010111111001111011110100100110001010000101110011011010122222211221222221121222212211121121121211122221212121121112111112112112111111111111111", "positions_angstrom": [[6.982, 3.323, 10.667], [3.823, 7.1, 9.124], [0.466, 9.578, 12.166], [10.055, 2.446, 9.03], [4.059, 4.326, 6.08], [10.076, 6.903, 7.872], [4.286, 8.365, 10.118], [7.804, 9.224, 11.919], [9.13, 8.247, 5.994], [6.52, 6.773, 7.835], [8.006, 0.011, 5.926], [2.194, 1.472, 11.604], [5.602, 4.932, 6.014], [1.937, 6.441, 5.772], [2.549, 4.963, 9.911], [5.473, 0.71, 6.663], [4.058, 8.386, 13.266], [7.048, 4.171, 8.067], [1.147, 8.474, 13.084], [9.766, 10.467, 7.778], [8.857, 0.231, 10.117], [4.205, 9.878, 9.426], [5.295, 2.13, 9.004], [4.117, 1.042, 9.329], [5.105, 4.792, 9.573], [1.237, 7.183, 9.789], [3.003, 5.303, 5.234], [2.064, 6.485, 7.398], [8.413, 9.78, 13.343], [8.72, 8.542, 14.33], [9.398, 2.951, 11.8], [3.716, 8.262, 11.618], [3.913, 1.186, 6.507], [8.723, 9.175, 10.609], [10.36, 3.173, 10.605], [3.604, 9.902, 13.616], [1.503, 0.032, 11.394], [9.46, 9.825, 6.288], [10.54, 4.784, 10.221], [7.665, 1.368, 8.12], [1.809, 9.397, 6.03], [8.269, 8.024, 9.56], [6.841, 5.403, 7.012], [6.835, 9.361, 8.039], [9.878, 10.462, 12.991], [1.299, 5.754, 10.577], [6.793, 7.977, 8.894], [0.389, 10.054, 5.504], [3.007, 0.001, 5.797], [2.973, 0.717, 14.383], [3.948, 2.685, 5.788], [3.771, 5.437, 8.986], [1.074, 7.456, 8.233], [0.328, 6.162, 5.467], [9.141, 1.09, 8.794], [9.542, 6.713, 6.345], [1.359, 2.636, 10.883], [3.537, 4.511, 7.561], [4.173, 1.587, 15.059], [7.283, 10.614, 14.076], [1.087, 8.393, 15.93], [3.166, 1.264, 7.952], [1.465, 8.93, 7.593], [1.543, 6.014, 12.133], [5.858, 8.034, 10.172], [2.218, 7.992, 5.268], [10.204, 8.732, 11.023], [6.164, 3.53, 9.361], [8.254, 5.712, 6.232], [3.578, 1.484, 10.768], [6.946, 0.243, 7.169], [1.484, 6.951, 13.488], [9.753, 8.876, 22.887], [2.749, 2.378, 21.318], [7.998, 4.782, 23.314], [8.002, 0.968, 21.798], [9.747, 2.38, 21.315], [4.5, 0.968, 21.802], [4.05, 6.727, 16.311], [7.989, 1.534, 19.361], [2.75, 7.626, 21.302], [1.001, 10.02, 23.319], [4.391, 4.828, 15.628], [8.004, 10.024, 23.319], [9.751, 5.099, 21.499], [6.252, 8.877, 22.891], [6.25, 10.353, 21.509], [1.003, 6.214, 21.782], [6.765, 9.786, 16.678], [9.858, 3.69, 17.732], [4.498, 10.024, 23.324], [5.771, 1.713, 17.313], [9.756, 7.626, 21.299], [2.752, 3.632, 22.9], [6.25, 3.635, 22.895], [7.999, 2.338, 23.271], [2.711, 2.34, 19.186], [9.749, 3.632, 22.897], [9.752, 10.353, 21.503], [2.233, 3.556, 17.154], [4.733, 10.185, 17.276], [4.095, 3.004, 16.604], [4.502, 2.336, 23.275], [4.435, 6.77, 19.737], [9.988, 2.257, 19.084], [1.001, 0.967, 21.797], [1.088, 9.834, 17.198], [0.841, 8.817, 19.056], [1.001, 7.578, 23.257], [9.636, 7.674, 19.075], [1.001, 4.776, 23.315], [0.967, 4.934, 18.052], [1.131, 3.642, 19.55], [4.507, 1.285, 19.758], [6.251, 5.1, 21.494], [8.004, 7.584, 23.253], [6.246, 2.379, 21.314], [2.753, 5.096, 21.501], [2.602, 7.674, 19.198], [8.002, 6.217, 21.78], [0.996, 6.344, 19.65], [4.502, 4.781, 23.315], [7.963, 6.389, 19.58], [2.751, 8.875, 22.889], [1.125, 1.113, 19.635], [6.245, 7.644, 19.209], [0.997, 2.333, 23.272], [4.472, 3.603, 18.601], [8.028, 8.928, 19.303], [2.438, 1.719, 13.166], [6.253, 7.629, 21.301], [5.628, 6.788, 17.434], [9.52, 8.888, 17.248], [3.214, 1.24, 17.545], [2.976, 9.139, 17.847], [10.042, 0.892, 17.541], [4.505, 7.583, 23.253], [3.076, 7.159, 13.972], [5.992, 2.404, 19.158], [2.751, 10.351, 21.506], [10.053, 6.348, 17.484], [5.382, 9.382, 18.899], [4.502, 6.215, 21.78], [9.796, 7.437, 15.751], [8.08, 4.892, 12.056], [7.823, 6.798, 15.867], [8.199, 10.311, 17.899], [1.767, 0.44, 15.4], [10.464, 2.388, 15.356], [5.527, 7.836, 13.567], [6.559, 2.174, 13.644], [4.772, 5.097, 13.062], [1.048, 3.287, 7.252], [0.464, 6.257, 14.485], [7.436, 4.955, 17.215], [6.704, 8.387, 15.255], [2.594, 6.35, 17.59], [4.608, 8.656, 15.854]]}, "run_times": ["melt and quench of 2 cells with the learned potential PET-MAD, 64 runs (158 atoms): 2,250 to 5,019 s each on 4 vCPUs (AMD EPYC, Intel Xeon).", "r²SCAN relaxation, 125 runs (158 atoms): 89 to 966 s each on 16 vCPUs (AMD EPYC, Intel Xeon).", "HSE06 single point, 4 runs (158 atoms): 521 to 695 s each on 16 vCPUs (AMD EPYC, Intel Xeon)."]}